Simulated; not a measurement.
{"material": "amorphous SiO₂/largely crystalline HfO₂ with an oxide layer of 50% Dy and 50% V", "family": "dipole layers between amorphous silica and largely crystalline hafnia", "design": {"dopant": "Dy", "codopant": "V", "share": 50}, "added_cations_1e14_per_cm2": {"Dy": 3.63, "V": 3.63}, "method": "Learned potentials made this structure. NEP89 quenched the two films, and PET-MAD relaxed them, and then, with every mass set to 25 u, melted the middle of the stack at 5000 K, held it at 3200 K for 4.5 ps, cooled it to 1400 K in 9 ps and then to 100 K, and relaxed it. r²SCAN in our DFT code at 500 eV (PAW, Γ point, dipole correction) then relaxed it for up to 12 steps, towards 0.12 eV/Å. Atoms tagged 0 stayed where the potentials put them, and those tagged 2 moved as one body. The undoped stacks' and crystalline oxides' values were calculated beforehand in our DFT code, with the same PAW files. A threshold shift is the vacuum step of a blank, which is the same stack with a layer of HfO₂, less this stack's. The learned potential is poor for open 4f shells, so it melted Y in place of Dy, and only the DFT relaxation tells the two apart. There Dy is trivalent, with its 4f electrons held in the core, so their levels are left out of the gap.", "check_against_measurements": "This method missed its check: for six elements, differences between mean shifts were 0.32 V off, where 0.25 was allowed and predicting no change gives 0.44. That supports a large change's direction, and not its size. The other quantities are unchecked. Measured with Dy alone, in other stacks: about −0.25 V from a 1 nm cap, of which an unknown share reached the interface (Van Elshocht et al., Journal of Vacuum Science and Technology B 27, 209, 2009). No measured shift was compared for V.", "limits": "There is no silicon channel, gate metal or fixed charge, and the layer was put at the interface by hand. The potentials have no explicit long-range electrostatics. PET-MAD's energies favour large dipoles more than r²SCAN's do, so it probably exaggerates differences between layers. The slab's free faces can set its gap. The melt's height is fixed by an assumed volume for each oxide, which the added thickness mostly repeats.", "note": "This is one small glass. Its step scatters from glass to glass by 0.6 to 1.2 V, depending on the layer, so only the mean of many is a prediction. A state's shares are as our DFT code divides it among the atoms, and another division would give other shares.", "caution": "Some of these results are doubtful; see the notes after them.", "zero_of_the_shifts": "The blank only adds HfO₂ to HfO₂, which should shift nothing, yet its vacuum step lies 0.26 ± 0.05 V from that of the stack with no layer, for an unknown cause. So the zero of these shifts is unsure by about that much, and those from the blank were mostly more negative than the measured ones.", "threshold_shift_of_all_cells_V": {"mean": -0.297, "standard_error": 0.083, "cells": 126, "mean_from_the_stack_with_no_layer": -0.037}, "r2SCAN": {"vacuum_step_hafnia_less_silica_eV": -0.233, "slab_gap_eV": 1.792, "highest_filled_state_shares": {"Si": 0.0, "O": 0.93, "Hf": 0.06, "V": 0.02, "Dy": 0.0}, "lowest_empty_state_shares": {"Si": 0.02, "O": 0.3, "Hf": 0.0, "V": 0.68, "Dy": 0.0}, "threshold_shift_V": -1.608, "largest_force_left_eV_per_angstrom": 0.681, "dopants": {"Dy": {"effective_coordination_number": 5.67, "oxygen_bond_angstrom": 2.266, "share_of_its_oxygens_on_Si": 0.47, "share_of_its_oxygens_on_Hf": 0.32}, "V": {"effective_coordination_number": 3.72, "oxygen_bond_angstrom": 1.699, "share_of_its_oxygens_on_Si": 0.31, "share_of_its_oxygens_on_Hf": 0.44}}, "Si_O_Si_bridges": 42, "oxygens_on_one_Si": 12, "O_O_bonds": 0}, "structure_from_the_learned_potentials": {"cell_angstrom": [10.5, 10.5, 30.0], "elements": "Si O O O O Si Si O O O Si O Si O O Si Si O Si Si O O O O O O O Si O O Si O O O O O O O Si O Si Si O O Si O Si O O O O Si O O O O Si O O O Si O O Si O O Si O O Si Si Si O O O O Hf O O Hf Hf O O O O O Hf O O O O O Hf O O O Hf O O O O O O Hf O O Hf Hf Hf O O O O O Hf O O Hf Hf Hf O O Hf O O Hf O O O O Hf Hf O O Hf O Hf O Hf Hf O Hf Hf O V O O O Dy Dy O O O O V V O Dy O O O O O O Dy O V O", "tags": "111110100100100011010101010011010011110010011010100100100001111001011011112111211211121112121122212211112122121221111112222221212122112222122222111111111111111111111111", "positions_angstrom": [[9.659, 3.685, 14.9], [5.655, 0.222, 12.402], [1.217, 7.78, 11.069], [9.364, 5.306, 15.119], [7.79, 7.252, 15.451], [1.683, 9.349, 6.114], [9.171, 6.936, 9.787], [3.358, 4.165, 8.71], [4.925, 0.256, 5.872], [9.13, 8.502, 10.356], [9.61, 0.079, 6.299], [5.833, 0.377, 8.339], [2.818, 1.812, 11.761], [0.012, 7.313, 8.991], [5.95, 8.423, 5.542], [5.747, 9.278, 8.608], [8.098, 2.435, 10.217], [7.373, 3.799, 10.782], [7.364, 8.308, 6.387], [6.776, 10.209, 11.322], [2.105, 6.207, 7.958], [9.665, 6.01, 11.013], [8.967, 1.576, 6.121], [10.273, 3.454, 13.405], [4.511, 8.769, 7.663], [6.032, 9.218, 10.23], [7.072, 8.589, 7.97], [4.584, 9.181, 6.069], [7.83, 9.562, 12.379], [1.202, 1.828, 11.922], [1.116, 0.447, 8.419], [3.446, 2.769, 12.869], [8.209, 4.13, 6.811], [3.106, 8.949, 5.391], [9.461, 9.266, 14.482], [0.781, 6.284, 13.128], [7.35, 1.084, 10.728], [3.11, 0.203, 12.002], [8.014, 2.541, 7.043], [8.266, 6.064, 8.711], [9.255, 9.982, 13.073], [0.682, 6.831, 7.586], [0.907, 7.991, 6.508], [0.011, 9.726, 12.134], [4.258, 9.918, 12.764], [1.533, 2.036, 8.404], [10.232, 2.229, 12.354], [8.243, 2.182, 8.615], [1.618, 5.27, 10.521], [2.145, 10.183, 7.426], [6.48, 2.259, 6.635], [0.229, 9.014, 10.707], [10.131, 0.107, 7.856], [10.202, 5.732, 6.93], [6.073, 3.625, 13.031], [7.892, 6.78, 6.217], [8.597, 5.654, 7.161], [3.987, 2.076, 7.444], [8.492, 9.428, 5.979], [6.498, 5.168, 15.404], [6.864, 4.663, 12.085], [3.798, 6.484, 10.006], [9.542, 2.509, 10.916], [5.31, 1.259, 7.076], [0.48, 10.253, 5.42], [3.327, 2.063, 10.192], [3.064, 2.584, 8.642], [1.021, 10.133, 9.823], [4.395, 8.366, 12.26], [2.675, 5.5, 9.277], [0.734, 6.27, 11.542], [7.834, 5.802, 14.712], [1.912, 0.089, 18.907], [5.471, 0.151, 18.938], [1.935, 9.171, 22.795], [3.45, 7.795, 17.459], [6.939, 9.154, 19.513], [2.17, 8.232, 19.772], [8.934, 9.171, 22.794], [3.604, 9.457, 19.05], [1.81, 6.391, 20.451], [3.686, 8.845, 24.608], [10.35, 7.55, 19.965], [8.772, 9.979, 18.95], [10.411, 8.419, 17.165], [1.931, 1.198, 22.594], [6.007, 6.677, 16.736], [0.054, 2.421, 20.826], [1.614, 6.005, 16.084], [5.434, 3.919, 22.794], [7.184, 2.486, 20.585], [8.935, 3.923, 22.797], [5.528, 6.373, 20.446], [8.256, 2.953, 15.048], [3.684, 1.152, 24.548], [0.184, 6.404, 24.558], [3.686, 10.284, 23.077], [7.824, 5.522, 13.1], [7.185, 6.403, 24.553], [1.936, 3.923, 22.792], [10.227, 0.685, 17.106], [7.166, 0.001, 21.006], [3.588, 2.511, 20.389], [5.289, 1.54, 20.486], [0.187, 3.593, 24.607], [5.038, 8.18, 19.806], [5.434, 7.698, 24.184], [0.184, 10.286, 23.078], [7.273, 3.876, 19.106], [7.183, 3.593, 24.609], [0.121, 10.402, 20.838], [0.184, 8.846, 24.607], [8.932, 1.199, 22.597], [3.741, 10.485, 20.89], [5.429, 1.22, 17.017], [5.79, 2.653, 18.357], [3.695, 5.641, 20.929], [8.982, 1.29, 20.471], [8.998, 6.203, 20.42], [8.934, 7.699, 24.184], [8.936, 6.45, 22.6], [3.686, 6.403, 24.556], [5.434, 2.447, 24.183], [5.432, 1.198, 22.597], [0.184, 1.153, 24.55], [1.794, 1.543, 20.416], [7.183, 8.844, 24.608], [0.232, 5.247, 21.009], [5.432, 6.446, 22.6], [7.41, 7.54, 20.512], [8.935, 2.448, 24.183], [1.934, 7.7, 24.187], [3.742, 5.772, 12.739], [7.111, 5.05, 20.907], [0.185, 5.038, 23.084], [5.436, 9.169, 22.791], [3.686, 5.036, 23.082], [7.185, 1.152, 24.554], [0.314, 9.231, 18.988], [7.185, 5.035, 23.082], [1.933, 6.45, 22.603], [1.935, 2.448, 24.179], [7.186, 10.286, 23.08], [3.684, 3.594, 24.607], [3.722, 8.965, 15.675], [4.16, 5.328, 16.455], [4.907, 7.765, 15.388], [8.721, 5.191, 18.776], [4.33, 4.088, 14.352], [0.299, 7.345, 15.005], [6.852, 8.338, 17.624], [2.227, 8.557, 15.133], [1.126, 2.484, 18.523], [5.974, 5.633, 18.563], [10.322, 2.283, 17.538], [4.455, 6.702, 11.627], [2.239, 5.536, 18.66], [6.812, 1.748, 14.156], [0.177, 3.268, 16.082], [5.079, 2.34, 15.407], [6.007, 5.934, 11.448], [8.85, 2.461, 18.595], [6.97, 0.502, 16.053], [3.94, 10.23, 16.981], [8.553, 9.417, 16.562], [4.22, 10.086, 14.365], [2.83, 6.149, 17.191], [9.215, 1.137, 13.142]]}, "structure_after_r2SCAN": {"cell_angstrom": [10.5, 10.5, 30.0], "elements": "Si O O O O Si Si O O O Si O Si O O Si Si O Si Si O O O O O O O Si O O Si O O O O O O O Si O Si Si O O Si O Si O O O O Si O O O O Si O O O Si O O Si O O Si O O Si Si Si O O O O Hf O O Hf Hf O O O O O Hf O O O O O Hf O O O Hf O O O O O O Hf O O Hf Hf Hf O O O O O Hf O O Hf Hf Hf O O Hf O O Hf O O O O Hf Hf O O Hf O Hf O Hf Hf O Hf Hf O V O O O Dy Dy O O O O V V O Dy O O O O O O Dy O V O", "tags": "111110100100100011010101010011010011110010011010100100100001111001011011112111211211121112121122212211112122121221111112222221212122112222122222111111111111111111111111", "positions_angstrom": [[9.585, 3.453, 14.983], [5.556, 0.084, 12.381], [1.164, 7.703, 11.116], [9.23, 5.046, 15.157], [8.057, 7.19, 14.88], [1.683, 9.349, 6.114], [9.16, 6.92, 9.779], [3.358, 4.165, 8.71], [4.925, 0.256, 5.872], [9.101, 8.469, 10.348], [9.61, 0.079, 6.299], [5.833, 0.377, 8.339], [2.724, 1.646, 11.654], [0.012, 7.313, 8.991], [5.95, 8.423, 5.542], [5.747, 9.278, 8.608], [8.028, 2.374, 10.206], [7.214, 3.716, 10.632], [7.364, 8.308, 6.387], [6.727, 10.139, 11.322], [2.105, 6.207, 7.958], [9.627, 5.949, 10.966], [8.967, 1.576, 6.121], [10.315, 3.246, 13.533], [4.511, 8.769, 7.663], [6.0, 9.162, 10.218], [7.072, 8.589, 7.97], [4.584, 9.181, 6.069], [7.787, 9.528, 12.388], [1.109, 1.742, 11.756], [1.116, 0.447, 8.419], [3.335, 2.542, 12.799], [8.209, 4.13, 6.811], [3.106, 8.949, 5.391], [9.535, 9.173, 14.397], [0.75, 5.981, 13.062], [7.286, 1.02, 10.724], [3.023, 0.04, 11.858], [8.014, 2.541, 7.043], [8.266, 6.064, 8.711], [9.264, 9.9, 13.031], [0.682, 6.831, 7.586], [0.907, 7.991, 6.508], [-0.01, 9.736, 12.039], [4.149, 9.771, 12.677], [1.533, 2.036, 8.404], [10.19, 2.15, 12.363], [8.243, 2.182, 8.615], [1.581, 5.214, 10.452], [2.145, 10.183, 7.426], [6.48, 2.259, 6.635], [0.226, 8.951, 10.667], [10.131, 0.107, 7.856], [10.202, 5.732, 6.93], [6.065, 3.343, 12.94], [7.892, 6.78, 6.217], [8.597, 5.654, 7.161], [3.987, 2.076, 7.444], [8.492, 9.428, 5.979], [6.439, 5.068, 15.295], [6.802, 4.447, 12.027], [3.821, 6.432, 9.991], [9.405, 2.541, 11.005], [5.31, 1.259, 7.076], [0.48, 10.253, 5.42], [3.33, 1.982, 10.149], [3.064, 2.584, 8.642], [1.038, 10.052, 9.774], [4.332, 8.227, 12.19], [2.675, 5.5, 9.277], [0.693, 6.16, 11.504], [7.798, 5.644, 14.576], [1.669, -0.7, 18.731], [5.269, -0.588, 18.688], [1.676, 8.305, 22.572], [3.51, 7.013, 17.234], [6.732, 8.408, 19.276], [1.97, 7.363, 19.38], [8.675, 8.305, 22.571], [3.382, 8.708, 18.834], [1.548, 5.557, 20.218], [3.427, 7.978, 24.385], [10.156, 6.72, 19.77], [8.546, 9.315, 18.724], [10.195, 7.912, 16.975], [1.672, 0.332, 22.371], [5.488, 6.132, 16.743], [-0.198, 1.596, 20.653], [1.326, 5.597, 15.974], [5.176, 3.053, 22.571], [6.923, 1.695, 20.379], [8.676, 3.056, 22.574], [5.274, 5.623, 20.264], [8.204, 2.66, 15.082], [3.425, 0.286, 24.325], [-0.076, 5.538, 24.335], [3.427, 9.417, 22.854], [7.868, 5.168, 13.008], [6.926, 5.536, 24.33], [1.677, 3.056, 22.569], [9.9, 0.284, 16.663], [6.902, -0.807, 20.788], [3.351, 1.686, 20.218], [5.06, 0.725, 20.292], [-0.072, 2.727, 24.384], [4.842, 7.43, 19.575], [5.175, 6.832, 23.961], [-0.075, 9.419, 22.855], [7.011, 3.118, 18.902], [6.924, 2.727, 24.386], [-0.131, 9.576, 20.649], [-0.075, 7.98, 24.384], [8.673, 0.333, 22.374], [3.515, 9.645, 20.668], [5.108, 0.639, 16.768], [5.496, 1.95, 18.172], [3.449, 4.85, 20.694], [8.717, 0.517, 20.268], [8.755, 5.408, 20.214], [8.675, 6.833, 23.961], [8.677, 5.584, 22.377], [3.427, 5.536, 24.333], [5.175, 1.581, 23.96], [5.173, 0.332, 22.374], [-0.075, 0.286, 24.327], [1.545, 0.744, 20.233], [6.924, 7.978, 24.385], [-0.023, 4.408, 20.768], [5.173, 5.58, 22.377], [7.193, 6.773, 20.249], [8.676, 1.581, 23.96], [1.675, 6.834, 23.964], [3.655, 5.588, 12.666], [6.853, 4.265, 20.685], [-0.074, 4.171, 22.862], [5.177, 8.303, 22.569], [3.426, 4.17, 22.859], [6.926, 0.285, 24.331], [0.113, 8.441, 18.871], [6.926, 4.168, 22.859], [1.674, 5.584, 22.38], [1.676, 1.581, 23.957], [6.927, 9.419, 22.857], [3.425, 2.727, 24.384], [3.599, 8.482, 15.394], [3.832, 4.663, 16.194], [4.792, 7.329, 15.07], [8.426, 4.464, 18.546], [4.29, 3.765, 14.206], [0.07, 7.055, 14.844], [6.679, 7.633, 17.333], [2.124, 8.014, 14.931], [0.911, 1.696, 18.375], [5.641, 4.893, 18.374], [10.092, 1.736, 17.394], [4.422, 6.555, 11.637], [1.967, 4.73, 18.421], [6.804, 1.46, 14.143], [0.034, 3.02, 16.213], [4.994, 1.966, 15.255], [5.973, 5.795, 11.515], [8.612, 1.768, 18.45], [6.735, 0.032, 15.893], [3.677, 9.586, 16.824], [8.36, 8.972, 16.339], [3.997, 9.843, 14.27], [2.545, 5.474, 17.016], [9.176, 1.046, 13.112]]}, "notes_on_the_results": {"known_limit": "Where our DFT code holds a lanthanide's 4f shell in the core, it uses pslibrary's PAW files with an added f projector. That projector was set by agreement with VASP, so a repeat in VASP isn't wholly independent. "}, "run_times": ["melt and quench of 2 cells with the learned potential PET-MAD, 64 runs (168 atoms): 2,543 to 5,725 s each on 4 vCPUs (AMD EPYC, Intel Xeon).", "r²SCAN relaxation in our DFT code, 128 runs (168 atoms): 115 to 1,198 s each on 16 vCPUs (AMD EPYC, Intel Xeon).", "HSE06 single point in our DFT code, 4 runs (168 atoms): 693 to 1,513 s each on 16 vCPUs (AMD EPYC, Intel Xeon)."]}